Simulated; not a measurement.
{"formula": "Sc3Au4Zn2Ga2", "space_group": "P-3m1", "property": "plasma frequency and Fermi velocity", "method": {"name": "r²SCAN", "program": "The DFT code and BoltzTraP2 26.3.1", "known_error": "In our tests on 28 metals, its plasma frequencies missed the measured ones by 13% in the median and were mostly too high, most of all in the magnets Fe and FeSn, at 1.7 and 2.6 times the measured."}, "notes": ["BoltzTraP2 interpolated the bands from 846 irreducible k-points. The sums over the Fermi surface are at 300 K, without spin–orbit coupling. The plasma frequency is Drude's, unscreened. All electrons are taken to have one mean free path λ, which isn't calculated. Correlations that make electrons heavier are left out."], "values": {"plasma_frequency_eV": 3.6, "rms_fermi_velocity_1e5_m_per_s": 4.61, "resistivity_times_mean_free_path_1e-16_ohm_m2": 18.7, "lowest_plasma_frequency_eV": 3.56, "highest_plasma_frequency_eV": 3.69, "resistivity_times_mean_free_path_along_best_axis_1e-16_ohm_m2": 17.0, "resistivity_times_mean_free_path_along_worst_axis_1e-16_ohm_m2": 19.7}, "structure": {"cell": {"a": 4.42, "c": 12.153}, "sites": [["Sc", "1a", 0, 0, 0], ["Sc", "2c", 0, 0, 0.2721], ["Au", "2d", "1/3", "2/3", 0.1235], ["Au", "2d", "1/3", "2/3", 0.6326], ["Zn", "2d", "1/3", "2/3", 0.4235], ["Ga", "2d", "1/3", "2/3", 0.8633]], "relaxed_in": "r²SCAN", "starting_structure": "a calculated one from the Alexandria database"}, "ground_state": {"method": "r²SCAN", "program": "dft", "energy_above_hull_meV_per_atom": 59, "magnetic_order": "none"}, "notes_on_the_results": {"notes": ["The plasma frequency is 3.56 eV in the ab plane and 3.69 along c, with a root mean square of 3.60. On their own k-mesh, these sums have 0.44 states per eV and atom at the Fermi level.", "The resistivity times λ is 19.7 × 10⁻¹⁶ Ω m² in the ab plane and 17.0 along c, with a harmonic mean of 18.7."]}, "run_times": {"this_property": ["r²SCAN single point with band energies (11 atoms, 243 k-points, bands at 54 k-points): 27 s on 4 vCPUs (Intel Xeon).", "r²SCAN single point with band energies, 6 runs (11 atoms, 243 k-points): from 11 s (bands at 119 k-points) to 36 s (bands at 320 k-points) on 16 vCPUs, summing to 2.0 min.", "BoltzTraP2, band interpolation and Boltzmann transport, 4 runs (11 atoms, 9 bands): from 5 s (54 irreducible k-points) to 13 s (846 irreducible k-points) on 4 vCPUs (AMD EPYC), summing to 30 s.", "Together these used 35 vCPU-minutes."]}}